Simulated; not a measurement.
{"compound": "Ga2(NiPr2)2H4", "formula": "C12H32Ga2N2", "g_per_mol": 343.8, "ligands_with_charges_guessed_from_their_bond_lengths": {"NiPr2": "CC(C)[N-]C(C)C, bound by 1 N to 2 metal atoms in the start", "H": "[H-], bound by 1 H in the start"}, "crystal": "This packing is hypothetical. The start is the measured structure of Al2(NiPr2)2H4 (at 180 K, Hansmann et al., 2011, doi:10.1039/c1sc00154j; COD 1515604), with its Al replaced by Ga. A real crystal of the compound, if there is one, may pack or join in another way, which would probably make it less volatile. As it's used here, it's in C2/c and is made of molecules, with 2 C12H32Ga2N2 in a primitive cell.", "method": "Plane-wave PAW DFT in VASP 6.6.1, at 520 eV, without spin–orbit coupling. rev-vdW-DF2 relaxed the crystal, with its cell and in its starting symmetry unless a mode at Γ proved clearly unstable, and the free molecule. r²SCAN-D4, r²SCAN+rVV10 and, in all but the dearest crystals, PBE0-D4 are single points on those structures. The compound is taken to stay this crystal and to evaporate whole: melting, other crystal forms, the loss of a ligand and decomposition weren't calculated, so a value doesn't show that it can be sublimed. Each molecule is in a cube that keeps it over 9 Å from its images, with a dipole correction. The crystal's k-mesh is 2×2×2 for its energies, in a primitive cell of 8.6×10.5×10.5 Å. PBE0's exact exchange is cut off at 7 Å in both phases. No other size of molecule was tried in the vapour. Every method shares rev-vdW-DF2's harmonic vibrations. The crystal has no thermal expansion or disorder, which overstates the entropy of sublimation and the pressure. The gas is ideal, with one conformer and any mirror image. Above its melting point the real pressure is the liquid's, which is lower. The vibrations come from finite differences, of 0.007 Å in the gas and 0.015 Å in the crystal, in a cell of 192 atoms at one k-point, with Phonopy and no dipole–dipole correction. Imaginary modes count as real, and none as under 8 cm⁻¹. By our own approximation, each group that can turn has a weak further spring, so that its entropy tends to a free rotor's and doesn't grow without limit.", "known_errors": ["In a check against measurements, rev-vdW-DF2 met our marks for enthalpies and temperatures, but missed our mark for changes between like compounds. They're mostly halides, carbonyls, cyclopentadienyls and β-diketonates, with no amide or alkoxide. Some vibrations, single points and gases' shapes were redone after its first scores.", "On 69 measured crystals the enthalpy's mean error was 13% in rev-vdW-DF2, 13% in r²SCAN-D4, 19% in r²SCAN+rVV10 and 11% in PBE0-D4, with biases of +8%, +3%, +17% and +3%. Part of that is the measurements', as two of one compound differ by 13% on average, in the 39 that have several. In rev-vdW-DF2 the change between 92 like pairs was off by 14 kJ/mol (81% of its mean size), with the right sign in 40 of the 53 changes of 10 kJ/mol or more.", "On 29, the kelvins at which a measured pressure is reached were off by 8%, 12%, 8% and 12%, in that order of methods, and the pressures by a mean 1.0, 1.6, 1.0 and 1.7 powers of ten. For the 16 metal-organics, hypothetical packings included, log10 of the calculated pressure over the measured one averaged +1.2, +1.9, +0.1 and +2.4, and 9 M(acac)3's entropies of sublimation were 12 to 20% too high, which r²SCAN+rVV10's high enthalpies offset.", "Hypothetical packings were off by 24% in 25 enthalpies and 15% in 6 temperatures, in rev-vdW-DF2. The worst temperature, ZrBr4's, was off by -44%.", "A second DFT program, our DFT code, repeated 44 early crystals' static energies on the same structures. It differed by a mean 1.5% in r²SCAN+rVV10, but was always lower in rev-vdW-DF2: by 4 to 7% for compounds with carbon, and by up to 18% for halides.", "In small crystals, 680 eV (six tested) or finer grids (five) moved the static energies by 0.6% at most. Another 3 Å on the least vacuum and the mesh's least repeat (eleven) moved them by up to 0.3%, or 2% in SbI3. A larger cell for the vibrations moved six crystals' entropies by up to 1.6%, and their lowest optical modes by up to 7%, but in 39 whose first cell had forces of over 0.04 eV/Å it moved the entropy by up to 6%, and in 17 of those a low mode by 10 to 58%. ", "For a random 30 early molecules of over 35 atoms, a longer search of the gas's shapes, from another seed, gained at most 0.6 kJ/mol (0.3% of the static energy). "], "spin": {"net_unpaired_electrons": "0", "about": "No other spin of the crystal's own molecule was calculated. The monomer's spin was chosen separately."}, "sublimation": [{"change": "Ga2(NiPr2)2H4, crystal → Ga2(NiPr2)2H4, gas", "static_energy_kJ_per_mol": {"rev-vdW-DF2": 117.7, "r²SCAN-D4": 107.3, "r²SCAN+rVV10": 119.2, "PBE0-D4": 106.7, "range": "12.5 kJ/mol, 11% of their mean size"}, "enthalpy_at_298_K_kJ_per_mol": {"rev-vdW-DF2": 114.5, "r²SCAN-D4": 104.1, "r²SCAN+rVV10": 116.0, "PBE0-D4": 103.5, "range": "12.5 kJ/mol, 11% of their mean size"}, "entropy_at_298_K_and_1_bar_J_per_mol_K": 215, "zero_point_change_kJ_per_mol": -1.9}, {"change": "1/2 Ga2(NiPr2)2H4, crystal → GaC6H16N (the monomer), gas", "static_energy_kJ_per_mol": {"rev-vdW-DF2": 123.2, "r²SCAN-D4": 128.1, "r²SCAN+rVV10": 137.0, "PBE0-D4": 128.4, "range": "13.8 kJ/mol, 11% of their mean size"}, "enthalpy_at_298_K_kJ_per_mol": {"rev-vdW-DF2": 116.6, "r²SCAN-D4": 121.6, "r²SCAN+rVV10": 130.4, "PBE0-D4": 121.9, "range": "13.8 kJ/mol, 11% of their mean size"}, "entropy_at_298_K_and_1_bar_J_per_mol_K": 219, "zero_point_change_kJ_per_mol": -7.1}], "vapour_pressure_over_the_crystal": {"°C": [25, 100, 150, 200], "log10_Pa": {"r²SCAN-D4": [-2.0, 1.6, 3.3, 4.7], "r²SCAN+rVV10": [-4.1, 0.0, 1.9, 3.4], "PBE0-D4": [-1.9, 1.7, 3.4, 4.7]}, "K_at_which_it_is_133_Pa_(1_Torr)": {"rev-vdW-DF2": 417, "r²SCAN-D4": 386, "r²SCAN+rVV10": 431, "PBE0-D4": 384, "range": "47 K, 12% of their mean size"}, "share_of_the_molecules_there": {"Ga2(NiPr2)2H4": {"rev-vdW-DF2": 0.54, "r²SCAN-D4": 0.99, "r²SCAN+rVV10": 0.97, "PBE0-D4": 1.0}, "GaC6H16N (the monomer)": {"rev-vdW-DF2": 0.46, "r²SCAN-D4": 0.0068, "r²SCAN+rVV10": 0.028, "PBE0-D4": 0.0049}}}, "parts_of_the_first_static_energy_kJ_per_mol": {"parting_the_rigid_molecules_in_rev-vdW-DF2": 118.8, "their_relaxing_in_the_gas_in_rev-vdW-DF2": -1.1, "the_D4_term_of_r²SCAN-D4": 71.4, "the_D4_term_of_PBE0-D4": 113.7}, "in_rev-vdW-DF2": {"mean_bonds_Å": {"relaxed_crystal": {"Ga–N": 2.04}, "gas": {"Ga–N": 2.047}}, "crystal": {"density_g_per_cm3": 1.42, "short_contacts_between_molecules_Å": {"H···H": 2.27, "C···H": 2.91, "C···C": 3.52, "Ga···C": 4.39}, "lowest_optical_modes_at_Γ_cm-1": "9 30 41 42 46 50 51 62 63 65 68 76", "space_group": "C2/c", "hall_symbol": "-C 2yc", "cell_Å_and_degrees": [14.363, 15.41, 8.631, 90.0, 122.684, 90.0], "fractional_sites": "Ga 0.7340 0.8128 0.1072; N 0.7575 0.8191 0.8942; C 0.6243 0.9467 0.7327; C 0.6505 0.8378 0.5432; C 0.4110 0.3428 0.8314; C 0.8800 0.9544 0.0108; C 0.6550 0.8524 0.7229; C 0.3685 0.3583 0.9581; H 0.6352 0.9620 0.8661; H 0.6723 0.9936 0.7072; H 0.5363 0.9565 0.6254; H 0.6762 0.7716 0.5345; H 0.7022 0.8845 0.5257; H 0.5644 0.8468 0.4265; H 0.3992 0.2751 0.7837; H 0.5005 0.3564 0.9091; H 0.8711 0.8858 0.7105; H 0.8452 0.9685 0.0947; H 0.9684 0.9714 0.0929; H 0.8401 0.9973 0.8898; H 0.5884 0.8117 0.7131; H 0.4253 0.3224 0.0869; H 0.8390 0.8495 0.2860; H 0.6127 0.8414 0.0378"}, "gas": {"Ga2(NiPr2)2H4": {"search": "The learned potential OrbMol-v2 relaxed 56 shaken starts, with any groups turned, and no other isomer tried. DFT relaxed the shape that it has in the crystal's start, and the potential's lowest. The first ended lower, by 3.4 kJ/mol.", "ligand_atoms_at_bonding_distance": "Ga has 2 H and 2 N (×2)", "dipole_D": 0.0, "symmetry_within_0.3_Å": {"symmetry_number": 4}, "lowest_modes_cm-1": "9 46 64 69 101 115 139 150 154 170 173 190", "structure_Å": "Ga -1.087 0.075 0.944; Ga 1.087 -0.075 -0.944; N 0.955 0.061 1.094; N -0.955 -0.061 -1.094; C 1.069 1.771 3.004; C 2.961 1.640 1.360; C 2.923 -1.518 1.568; C 1.031 -1.387 3.213; C -1.069 -1.771 -3.004; C -2.961 -1.640 -1.360; C -2.923 1.518 -1.568; C -1.031 1.387 -3.213; C 1.461 1.395 1.569; C 1.429 -1.211 1.741; C -1.461 -1.395 -1.569; C -1.429 1.211 -1.741; H 0.014 1.547 3.216; H 1.695 1.262 3.750; H 1.213 2.855 3.141; H 3.296 1.320 0.363; H 3.572 1.132 2.119; H 3.161 2.720 1.448; H 3.264 -1.339 0.539; H 3.098 -2.581 1.797; H 3.547 -0.929 2.254; H -0.018 -1.112 3.391; H 1.149 -2.446 3.490; H 1.670 -0.799 3.886; H -0.014 -1.547 -3.216; H -1.695 -1.262 -3.750; H -1.213 -2.855 -3.141; H -3.296 -1.320 -0.363; H -3.572 -1.132 -2.119; H -3.161 -2.720 -1.448; H -3.264 1.339 -0.539; H -3.098 2.581 -1.797; H -3.547 0.929 -2.254; H 0.018 1.112 -3.391; H -1.149 2.446 -3.490; H -1.670 0.799 -3.886; H 0.935 2.107 0.907; H 0.886 -1.992 1.178; H -0.935 -2.107 -0.907; H -0.886 1.992 -1.178; H -1.647 -1.272 1.508; H -1.613 1.498 1.325; H 1.647 1.272 -1.508; H 1.613 -1.498 -1.325"}, "GaC6H16N (the monomer)": {"search": "The learned potential OrbMol-v2 relaxed 40 shaken starts, with its groups turned and its ligands swung about the metal. DFT relaxed the shape that it has in the crystal's start, and the potential's lowest. The second ended lower, by 16.7 kJ/mol. A longer search with the potential, from another seed, then proposed a form. DFT relaxed that, which gained under 0.3 kJ/mol, if anything.", "net_unpaired_electrons": 0, "ligand_atoms_at_bonding_distance": "Ga has 2 H and 1 N", "dipole_D": 1.2, "symmetry_within_0.3_Å": {"symmetry_number": 1}, "lowest_modes_cm-1": "49 79 136 159 186 224 235 242 262 272 290 341", "structure_Å": "Ga 0.825 -0.133 -1.322; N -0.141 -0.094 0.231; C -2.037 -1.558 0.950; C 0.117 -1.494 2.287; C -1.543 1.949 -0.006; C 0.604 2.013 1.328; C -0.516 -1.353 0.895; C -0.584 1.150 0.885; H 1.168 -1.569 -1.806; H 1.208 1.208 -2.003; H -2.529 -0.793 1.572; H -2.277 -2.541 1.385; H -2.469 -1.509 -0.061; H 1.211 -1.400 2.225; H -0.255 -0.725 2.983; H -0.124 -2.477 2.722; H -1.031 2.279 -0.924; H -2.407 1.334 -0.297; H -1.913 2.846 0.517; H 1.274 1.443 1.989; H 0.261 2.911 1.867; H 1.186 2.345 0.453; H -0.101 -2.160 0.265; H -1.141 0.866 1.796"}}}, "doubts": ["Some of these results are doubtful; see the notes after them."], "notes_on_the_results": {"doubts": ["Free Ga2(NiPr2)2H4 has 1 mode under 15 cm⁻¹ in size. Unless it's only a group's turning, such a mode swings too far in the harmonic model, and each may overstate the pressure two to four times."]}, "run_times": ["r²SCAN single point on a molecule, to choose its spin, in VASP, 2 runs (24 to 48 atoms): 36 to 64 s each on 16 vCPUs (AMD EPYC).", "rev-vdW-DF2 relaxation of a crystal and its cell in VASP (96 atoms): 431 s on 16 vCPUs (AMD EPYC).", "rev-vdW-DF2 force constants of a crystal by finite differences in VASP, 2 runs (192 atoms): 5,609 to 5,836 s each on 16 vCPUs (AMD EPYC, Intel Xeon).", "phonons and free energies from the force constants, in Phonopy (96 atoms): 4 s on 4 vCPUs (AMD EPYC).", "single points on a crystal, up to r²SCAN+rVV10, in VASP (96 atoms): 508 s on 16 vCPUs (AMD EPYC).", "single points on a crystal, up to PBE0, in VASP (96 atoms): 1,752 s on 16 vCPUs (Intel Xeon).", "rev-vdW-DF2 single point on a molecule in its crystal's shape, in VASP (48 atoms): 73 s on 16 vCPUs (Intel Xeon).", "a search of a molecule's shapes, with the learned potential OrbMol-v2, 3 runs (24 to 48 atoms): 59 to 304 s each on 8 vCPUs (AMD EPYC, Intel Xeon).", "rev-vdW-DF2 relaxation of a molecule in VASP, 5 runs (24 to 48 atoms): 236 to 837 s each on 16 vCPUs (AMD EPYC, Intel Xeon).", "rev-vdW-DF2 force constants of a molecule by finite differences in VASP, 4 runs (24 to 48 atoms): 1,171 to 1,584 s each on 16 vCPUs (AMD EPYC).", "single points on a molecule, up to r²SCAN+rVV10, in VASP, 2 runs (24 to 48 atoms): 190 to 368 s each on 16 vCPUs (AMD EPYC).", "single points on a molecule, up to PBE0, in VASP, 2 runs (24 to 48 atoms): 90 to 182 s each on 16 vCPUs (AMD EPYC)."]}